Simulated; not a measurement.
{"formula": "C15H12O4", "space_group": "P2_1", "property": "relaxed structure and formation energy", "method": {"name": "r²SCAN+rVV10", "program": "dft", "known_error": "On molecular and organic crystals with hydrogen in our tests, none with a Hubbard U, it put 14 formation energies 0.1 eV per atom below their measured enthalpies, and made volumes 5% too small, on average. Its competing phases and elements may have used any of our builds. Put on one zero, their energies agreed within 0.13 meV per atom in nine of ten, but about one magnetic run in fifty ended in another state."}, "notes": ["The hull is built from a list of measured and predicted phases of these elements, in the same method. Most of those were relaxed by a learned potential and then loosely by DFT, which in a few left the potential's cell as it was.", "The formation energy leaves out zero-point energy, which matters with so much hydrogen.", "The cohesive energy is relative to free atoms, and not to free molecules.", "An organic compound can lie far above the hull and still keep, since its bonds change only over high barriers.", "The groups are judged by their atoms' distances, and leave out bonds to metals.", "A label such as C1 counts that element's sites, in the structure's order.", "The formation energy is relative to graphite, H₂ molecules and O₂ molecules.", "Our list of phases has no other structure of this formula, so none was compared."], "caution": "Some of these results are doubtful; see the notes after them.", "values": {"formation_energy_eV_per_atom": -0.202, "energy_above_hull_meV_per_atom": 253, "cohesive_energy_eV_per_atom": 5.2, "band_gap_eV": 1.95, "gap_is_direct": true, "least_direct_gap_eV": 1.95, "density_g_per_cm3": 1.5, "volume_Å3_per_atom": 9.14, "magnetic_order": "none", "covalent_groups_of_non_metals_per_formula_unit": {"C15H12O4": 1}, "dimensions_of_bonding": 0, "is_polar": true, "nearest_neighbours_Å": {"H–O": 0.98, "C–H": 1.08, "C–O": 1.22, "C–C": 1.33}, "neighbours": {"C1 and C7": "1 H at 1.09 Å, 1 O at 1.42 to 1.49 Å and 2 C at 1.50 to 1.55 Å", "C2, C8 and C13": "1 O at 1.22 to 1.32 Å and 2 C at 1.36 to 1.49 Å", "C3, C6, C10 and C14": "1 H at 1.08 Å and 2 C at 1.39 Å (C–C–C 120°)", "C4, C5 and C9": "3 C at 1.36 to 1.50 Å", "C11": "2 H at 1.08 and 1.09 Å (119° apart) and 1 C at 1.33 Å", "C12": "3 C (1 at 1.33, 1 at 1.49 and 1 at 1.50 Å)", "C15": "3 H at 1.09 Å and 1 C at 1.49 Å", "H1": "1 O at 0.98 Å, facing 1 O at 1.83 Å (O–H···O 168°)", "H2, H3, H4, H5, H6, H7, H8, H9, H10, H11 and H12": "1 C at 1.08 to 1.09 Å", "O1": "1 H at 0.98 Å and 1 C at 1.42 Å", "O2 and O4": "1 C at 1.22 to 1.24 Å", "O3": "2 C at 1.32 and 1.49 Å (107° apart)"}, "lowest_mixture_of_other_formulas": [{"formula": "C", "share_of_atoms": 0.452}, {"formula": "H2O", "space_group": "R-3", "share_of_atoms": 0.387, "formation_energy_eV_per_atom": -1.067, "structure_is_from": "the Materials Project"}, {"formula": "CH4", "space_group": "I-43m", "share_of_atoms": 0.161, "formation_energy_eV_per_atom": -0.258, "structure_is_from": "the Materials Project"}], "energy_above_that_mixture_meV_per_atom": 253}, "structure": {"cell": {"a": 10.115, "b": 4.97, "c": 11.465, "beta": 100.44}, "sites": [["C", "2a", 0.0931, 0, 0.3998], ["C", "2a", 0.1081, 0.7001, 0.2107], ["C", "2a", 0.1382, 0.4863, 0.0217], ["C", "2a", 0.1491, 0.9156, 0.2927], ["C", "2a", 0.1781, 0.6829, 0.1071], ["C", "2a", 0.2002, 0.4657, 0.9232], ["C", "2a", 0.2028, 0.2003, 0.4587], ["C", "2a", 0.25, 0.0866, 0.2798], ["C", "2a", 0.2828, 0.8605, 0.0936], ["C", "2a", 0.3037, 0.6406, 0.9103], ["C", "2a", 0.3061, 0.2009, 0.6684], ["C", "2a", 0.3006, 0.0903, 0.5616], ["C", "2a", 0.3275, 0.0735, 0.182], ["C", "2a", 0.3454, 0.8365, 0.9955], ["C", "2a", 0.3854, 0.8568, 0.5389], ["H", "2a", 0.0301, 0.7712, 0.6827], ["H", "2a", 0.0579, 0.3508, 0.034], ["H", "2a", 0.0824, 0.8351, 0.4603], ["H", "2a", 0.1569, 0.3861, 0.4826], ["H", "2a", 0.1677, 0.3123, 0.8572], ["H", "2a", 0.2421, 0.3699, 0.6802], ["H", "2a", 0.324, 0.6848, 0.5031], ["H", "2a", 0.3534, 0.6253, 0.8346], ["H", "2a", 0.3733, 0.1209, 0.7453], ["H", "2a", 0.4267, 0.9729, 0.9865], ["H", "2a", 0.4511, 0.7957, 0.6206], ["H", "2a", 0.4484, 0.9068, 0.4738], ["O", "2a", 0.0361, 0.6192, 0.63], ["O", "2a", 0.0194, 0.5366, 0.2228], ["O", "2a", 0.2803, 0.2706, 0.364], ["O", "2a", 0.4207, 0.2269, 0.1776]], "relaxed_in": "r²SCAN+rVV10", "before_relaxation": {"source": "a measured one from the Crystallography Open Database", "space_group": "P2_1", "cell": {"a": 10.439, "b": 5.08, "c": 11.712, "beta": 99.82}, "sites": [["C", "2a", 0.1011, 0, 0.4015], ["C", "2a", 0.1123, 0.712, 0.2156], ["C", "2a", 0.136, 0.5063, 0.0283], ["C", "2a", 0.1535, 0.9165, 0.2955], ["C", "2a", 0.1769, 0.691, 0.1118], ["C", "2a", 0.1943, 0.4869, 0.9322], ["C", "2a", 0.2066, 0.1992, 0.4586], ["C", "2a", 0.2515, 0.0787, 0.282], ["C", "2a", 0.2789, 0.8589, 0.0974], ["C", "2a", 0.2947, 0.6459, 0.9204], ["C", "2a", 0.2956, 0.1919, 0.6643], ["C", "2a", 0.298, 0.0943, 0.5609], ["C", "2a", 0.3243, 0.0628, 0.1854], ["C", "2a", 0.3379, 0.8368, 0.9997], ["C", "2a", 0.3842, 0.8703, 0.5434], ["H", "2a", 0.0281, 0.7106, 0.6842], ["H", "2a", 0.0683, 0.3931, 0.0369], ["H", "2a", 0.0974, 0.8489, 0.4528], ["H", "2a", 0.1647, 0.3596, 0.4806], ["H", "2a", 0.1645, 0.3645, 0.875], ["H", "2a", 0.2408, 0.3319, 0.6731], ["H", "2a", 0.3321, 0.721, 0.5148], ["H", "2a", 0.3357, 0.6253, 0.8564], ["H", "2a", 0.3486, 0.1204, 0.7288], ["H", "2a", 0.405, 0.9493, 0.9888], ["H", "2a", 0.4378, 0.826, 0.6159], ["H", "2a", 0.4384, 0.9193, 0.4884], ["O", "2a", 0.024, 0.6228, 0.6249], ["O", "2a", 0.0263, 0.5486, 0.2303], ["O", "2a", 0.2824, 0.2604, 0.3645], ["O", "2a", 0.4154, 0.2075, 0.18]]}}, "measured": ["Measured at 298 K: a = 10.439 Å, b = 5.080 Å, c = 11.712 Å and β = 99.82° (Eyong et al., New J. Chem., 2015; COD 7055121). The relaxed volume is 7.4% smaller. In the measured cell, the relaxed fractional coordinates put every atom but H within 0.17 Å of its measured place, and every H within 0.34 Å. A measured place of H is often rough, above all where it was found with X-rays, which hardly see H and put it too near the atom that it is bonded to."], "notes_on_the_results": {"notes": ["DFT reaches this structure both by itself and after a learned potential has taken the relaxation's first steps. No distortion of lower symmetry was looked for, except any that an order of spins or orbitals brings, so the crystal may be unstable against one.", "Its volume ends 7% smaller than in the measured structure from which it began. The calculation leaves out thermal and zero-point expansion.", "The strongest bonds, judged by their lengths, form separate C₁₅H₁₂O₄ groups, and the shortest contact between those is H–O at 1.83 Å. Between atoms other than H it is O–O at 2.79 Å.", "No moments survive from a start with parallel spins.", "The band gap is direct, at a point near k = (0.48, 0.42, −0.51). Here k is in the reciprocal axes of the conventional cell.", "In our tests on crystals of molecules, so narrow a gap in r²SCAN+rVV10 was typically 25 to 40% narrower than HSE06's, which may itself be too narrow."]}, "run_times": {"relaxation_and_ground_state": ["The learned potential PET-MAD, first guess at the structure, which DFT may not use (62 atoms): 46 s on 4 vCPUs (AMD EPYC).", "r²SCAN+rVV10 single point, 2 runs (62 atoms, 16 k-points, spin-polarised): 10 to 24 s each on 16 vCPUs.", "r²SCAN+rVV10 relaxation, 4 runs (62 atoms): from 19 s (18 k-points, 2 steps) to 41 s (72 k-points, 2 steps) on 16 vCPUs, summing to 2.0 min.", "r²SCAN+rVV10 single point with band energies, 3 runs (62 atoms, 18 k-points): from 30 s (bands at 23 k-points) to 64 s (bands at 61 k-points) on 16 vCPUs (Intel Xeon), summing to 2.2 min.", "Together these used 80 vCPU-minutes."]}}